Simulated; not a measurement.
{"material": "amorphous Hf₂In₂O₇ on GaN", "family": "amorphous insulators on GaN and silicon carbide", "design": {"channel": "GaN", "host": "In", "guest": "Hf", "share": 0.5, "nitrogen": 0}, "what": "one periodic stack of amorphous Hf₂In₂O₇ and GaN(0001), with two interfaces", "formula": "Ga120Hf20In20H18N120O79", "method": "Quenched from the melt with the learned potential PET-MAD, and partly relaxed in r²SCAN with the channel's inner planes held. The barriers use this stack's line-up, HSE06 edges for the channel, and dielectric-dependent PBE0 edges for the vibrating glass. The channel is two mirrored halves, whose backs are capped with hydrogen and face each other across a gap.", "check_against_measurements": {"summary": "Barriers for holes were compared with 18 photoemission values from three groups, mostly of simple oxides on GaN. A change of insulator within one group's values was 0.63 eV off, against 1.03 eV for predicting no change, but among the metal oxides alone it was hardly better than predicting no change. Barriers for electrons failed the same check (1.6 eV off, no better than no change), and oxynitrides, the interface's own dipole and the other properties are unchecked.", "properties": {"barrier for holes": {"bar": "missed, with an error in a change of 0.63 eV, where 0.5 was allowed and predicting no change gives 1.03", "least_change_taken_as_resolved": "0.65 eV"}}, "failed": {"barrier for electrons": "an error in a change of 1.63 eV, against a bar of 0.50 and 1.60 for predicting no change"}}, "known_limit": "Against 12 measured cases on GaN and SiC, ten of this method's conduction edges were within about 0.8 eV, as often high as low. MgO's was about 3 eV too low, and that of an oxide of Al and Ti 1.5 eV too high. So a change in the barrier for electrons between insulators was no better than predicting none.", "caveats": ["By our own rule, a cell is partly crystallised if its cations' strongest Bragg peak is over half a perfect crystal's. Glassy ones have 0.15 to 0.4 of it, and some lie between.", "The hybrid's gaps of these glasses can miss those of real films by about 2 eV either way. Silica's is 9.9 eV against a measured 8.9 (Afanas'ev and Stesmans, 2000), and MgO's barriers on GaN are 2.3 eV for holes and 0.1 for electrons, against a measured 1.2 and 2.8 (Supardan and colleagues, 2019)."], "against_photoemission": "This very pair wasn't compared. In the check's HfO₂ on GaN, the barrier for holes is 0.31 eV above the median of 2 series of measurements (whose values span 1.3 eV). This design may miss by another amount.", "quench_ps": 13.8, "partly_crystallised": false, "strongest_bragg_peak_of_the_cations": 0.403, "barriers_ev": {"electrons": -0.11, "holes": 1.204}, "r2scan_gap_at_one_k_point_ev": 2.372, "largest_force_left_ev_angstrom": 0.046, "structure_from_learned_potential": {"lattice_angstrom": [[9.567, 5.524, 0.0], [-9.567, 5.524, 0.0], [0.0, 0.0, 44.491]], "sites_fractional": [["Ga", 0.0007, 0.5011, 0.6315], ["Ga", 0.1668, 0.8328, 0.6301], ["Ga", 0.0007, 0.0006, 0.6306], ["Ga", 0.1673, 0.3355, 0.6298], ["Ga", 0.336, 0.6683, 0.6313], ["Ga", 0.3371, 0.167, 0.631], ["Ga", 0.5036, 0.5031, 0.6296], ["Ga", 0.6693, 0.8363, 0.6287], ["Ga", 0.4996, 0.0024, 0.6307], ["Ga", 0.6663, 0.3328, 0.6335], ["Ga", 0.8316, 0.6652, 0.6304], ["Ga", 0.8373, 0.1682, 0.6307], ["N", 0.1685, 0.6663, 0.6165], ["N", 0.3335, 0.0004, 0.6161], ["N", 0.1698, 0.1684, 0.6169], ["N", 0.3348, 0.5016, 0.6161], ["N", 0.5001, 0.836, 0.6162], ["N", 0.5032, 0.3352, 0.6165], ["N", 0.668, 0.6689, 0.6154], ["N", 0.836, 0.0018, 0.6154], ["N", 0.6683, 0.1681, 0.6174], ["N", 0.8321, 0.4975, 0.617], ["N", 0.9998, 0.8329, 0.6163], ["N", 0.0014, 0.3353, 0.6162], ["Ga", 0.1668, 0.6663, 0.5727], ["Ga", 0.3334, 0.0001, 0.5723], ["Ga", 0.1673, 0.1668, 0.5727], ["Ga", 0.3335, 0.5005, 0.5723], ["Ga", 0.4995, 0.8337, 0.5723], ["Ga", 0.501, 0.3335, 0.5727], ["Ga", 0.667, 0.6669, 0.5719], ["Ga", 0.834, 0.0005, 0.572], ["Ga", 0.667, 0.1673, 0.573], ["Ga", 0.8329, 0.499, 0.573], ["Ga", 0.9999, 0.8333, 0.5725], ["Ga", 0.0001, 0.3338, 0.5724], ["N", 0.0, 0.5, 0.5579], ["N", 0.1667, 0.8333, 0.5579], ["N", 0.0, 0.0, 0.5579], ["N", 0.1667, 0.3333, 0.5579], ["N", 0.3333, 0.6667, 0.5579], ["N", 0.3333, 0.1667, 0.5579], ["N", 0.5, 0.5, 0.5579], ["N", 0.6667, 0.8333, 0.5579], ["N", 0.5, 0.0, 0.5579], ["N", 0.6667, 0.3333, 0.5579], ["N", 0.8333, 0.6667, 0.5579], ["N", 0.8333, 0.1667, 0.5579], ["Ga", 0.0, 0.5, 0.5139], ["Ga", 0.1667, 0.8333, 0.5139], ["Ga", 0.0, 0.0, 0.5139], ["Ga", 0.1667, 0.3333, 0.5139], ["Ga", 0.3333, 0.6667, 0.5139], ["Ga", 0.3333, 0.1667, 0.5139], ["Ga", 0.5, 0.5, 0.5139], ["Ga", 0.6667, 0.8333, 0.5139], ["Ga", 0.5, 0.0, 0.5139], ["Ga", 0.6667, 0.3333, 0.5139], ["Ga", 0.8333, 0.6667, 0.5139], ["Ga", 0.8333, 0.1667, 0.5139], ["N", 0.1667, 0.6667, 0.4995], ["N", 0.3333, 1.0, 0.4995], ["N", 0.1667, 0.1667, 0.4995], ["N", 0.3333, 0.5, 0.4995], ["N", 0.5, 0.8333, 0.4995], ["N", 0.5, 0.3333, 0.4995], ["N", 0.6667, 0.6667, 0.4995], ["N", 0.8333, 1.0, 0.4995], ["N", 0.6667, 0.1667, 0.4995], ["N", 0.8333, 0.5, 0.4995], ["N", 0.0, 0.8333, 0.4995], ["N", 1.0, 0.3333, 0.4995], ["Ga", 0.1667, 0.6667, 0.4555], ["Ga", 0.3333, 1.0, 0.4555], ["Ga", 0.1667, 0.1667, 0.4555], ["Ga", 0.3333, 0.5, 0.4555], ["Ga", 0.5, 0.8333, 0.4555], ["Ga", 0.5, 0.3333, 0.4555], ["Ga", 0.6667, 0.6667, 0.4555], ["Ga", 0.8333, 1.0, 0.4555], ["Ga", 0.6667, 0.1667, 0.4555], ["Ga", 0.8333, 0.5, 0.4555], ["Ga", 0.0, 0.8333, 0.4555], ["Ga", 1.0, 0.3333, 0.4555], ["N", 0.0, 0.5, 0.4411], ["N", 0.1667, 0.8333, 0.4411], ["N", 0.0, 0.0, 0.4411], ["N", 0.1667, 0.3333, 0.4411], ["N", 0.3333, 0.6667, 0.4411], ["N", 0.3333, 0.1667, 0.4411], ["N", 0.5, 0.5, 0.4411], ["N", 0.6667, 0.8333, 0.4411], ["N", 0.5, 0.0, 0.4411], ["N", 0.6667, 0.3333, 0.4411], ["N", 0.8333, 0.6667, 0.4411], ["N", 0.8333, 0.1667, 0.4411], ["Ga", 0.0, 0.5, 0.3971], ["Ga", 0.1667, 0.8333, 0.3971], ["Ga", 0.0, 0.0, 0.3971], ["Ga", 0.1667, 0.3333, 0.3971], ["Ga", 0.3333, 0.6667, 0.3971], ["Ga", 0.3333, 0.1667, 0.3971], ["Ga", 0.5, 0.5, 0.3971], ["Ga", 0.6667, 0.8333, 0.3971], ["Ga", 0.5, 0.0, 0.3971], ["Ga", 0.6667, 0.3333, 0.3971], ["Ga", 0.8333, 0.6667, 0.3971], ["Ga", 0.8333, 0.1667, 0.3971], ["N", 0.1667, 0.6667, 0.3827], ["N", 0.3333, 1.0, 0.3827], ["N", 0.1667, 0.1667, 0.3827], ["N", 0.3333, 0.5, 0.3827], ["N", 0.5, 0.8333, 0.3827], ["N", 0.5, 0.3333, 0.3827], ["N", 0.6667, 0.6667, 0.3827], ["N", 0.8333, 1.0, 0.3827], ["N", 0.6667, 0.1667, 0.3827], ["N", 0.8333, 0.5, 0.3827], ["N", 0.0, 0.8333, 0.3827], ["N", 1.0, 0.3333, 0.3827], ["H", 0.3333, 1.0, 0.3598], ["H", 0.1667, 0.1667, 0.3598], ["H", 0.3333, 0.5, 0.3598], ["H", 0.5, 0.8333, 0.3598], ["H", 0.6667, 0.6667, 0.3598], ["H", 0.6667, 0.1667, 0.3598], ["H", 0.8333, 0.5, 0.3598], ["H", 0.0, 0.8333, 0.3598], ["H", 1.0, 0.3333, 0.3598], ["Ga", 0.001, 0.4955, 0.0004], ["Ga", 0.1681, 0.8326, 0.9995], ["Ga", 0.9993, 0.9998, 0.0001], ["Ga", 0.1687, 0.3315, 0.0013], ["Ga", 0.333, 0.6635, 0.0009], ["Ga", 0.3321, 0.1633, 0.9988], ["Ga", 0.499, 0.4945, 0.0033], ["Ga", 0.6678, 0.8297, 0.0023], ["Ga", 0.5008, 0.9988, 0.9991], ["Ga", 0.671, 0.3339, 0.9992], ["Ga", 0.8346, 0.6598, 0.9992], ["Ga", 0.8332, 0.1589, 0.9984], ["N", 0.1663, 0.6659, 0.0142], ["N", 0.3336, 0.9985, 0.014], ["N", 0.1672, 0.1632, 0.0144], ["N", 0.3328, 0.4978, 0.0161], ["N", 0.4996, 0.8321, 0.0144], ["N", 0.5007, 0.3259, 0.0143], ["N", 0.6701, 0.6621, 0.015], ["N", 0.8345, 0.9974, 0.0152], ["N", 0.6695, 0.1658, 0.0133], ["N", 0.8352, 0.4967, 0.0147], ["N", 0.9991, 0.8316, 0.0135], ["N", 0.9979, 0.3266, 0.0142], ["Ga", 0.1665, 0.6669, 0.0582], ["Ga", 0.3336, 0.0, 0.0579], ["Ga", 0.167, 0.166, 0.0583], ["Ga", 0.333, 0.4998, 0.0592], ["Ga", 0.4997, 0.8335, 0.0583], ["Ga", 0.5001, 0.3314, 0.0583], ["Ga", 0.668, 0.6663, 0.0586], ["Ga", 0.8341, 0.0006, 0.0586], ["Ga", 0.6675, 0.1668, 0.0575], ["Ga", 0.8334, 0.4996, 0.0583], ["Ga", 0.9998, 0.8331, 0.0578], ["Ga", 0.9991, 0.3319, 0.058], ["N", 0.0, 0.5, 0.0728], ["N", 0.1667, 0.8333, 0.0728], ["N", 0.0, 0.0, 0.0728], ["N", 0.1667, 0.3333, 0.0728], ["N", 0.3333, 0.6667, 0.0728], ["N", 0.3333, 0.1667, 0.0728], ["N", 0.5, 0.5, 0.0728], ["N", 0.6667, 0.8333, 0.0728], ["N", 0.5, 0.0, 0.0728], ["N", 0.6667, 0.3333, 0.0728], ["N", 0.8333, 0.6667, 0.0728], ["N", 0.8333, 0.1667, 0.0728], ["Ga", 0.0, 0.5, 0.1168], ["Ga", 0.1667, 0.8333, 0.1168], ["Ga", 0.0, 0.0, 0.1168], ["Ga", 0.1667, 0.3333, 0.1168], ["Ga", 0.3333, 0.6667, 0.1168], ["Ga", 0.3333, 0.1667, 0.1168], ["Ga", 0.5, 0.5, 0.1168], ["Ga", 0.6667, 0.8333, 0.1168], ["Ga", 0.5, 0.0, 0.1168], ["Ga", 0.6667, 0.3333, 0.1168], ["Ga", 0.8333, 0.6667, 0.1168], ["Ga", 0.8333, 0.1667, 0.1168], ["N", 0.1667, 0.6667, 0.1311], ["N", 0.3333, 1.0, 0.1311], ["N", 0.1667, 0.1667, 0.1311], ["N", 0.3333, 0.5, 0.1311], ["N", 0.5, 0.8333, 0.1311], ["N", 0.5, 0.3333, 0.1311], ["N", 0.6667, 0.6667, 0.1311], ["N", 0.8333, 1.0, 0.1311], ["N", 0.6667, 0.1667, 0.1311], ["N", 0.8333, 0.5, 0.1311], ["N", 0.0, 0.8333, 0.1311], ["N", 1.0, 0.3333, 0.1311], ["Ga", 0.1667, 0.6667, 0.1751], ["Ga", 0.3333, 1.0, 0.1751], ["Ga", 0.1667, 0.1667, 0.1751], ["Ga", 0.3333, 0.5, 0.1751], ["Ga", 0.5, 0.8333, 0.1751], ["Ga", 0.5, 0.3333, 0.1751], ["Ga", 0.6667, 0.6667, 0.1751], ["Ga", 0.8333, 1.0, 0.1751], ["Ga", 0.6667, 0.1667, 0.1751], ["Ga", 0.8333, 0.5, 0.1751], ["Ga", 0.0, 0.8333, 0.1751], ["Ga", 1.0, 0.3333, 0.1751], ["N", 0.0, 0.5, 0.1895], ["N", 0.1667, 0.8333, 0.1895], ["N", 0.0, 0.0, 0.1895], ["N", 0.1667, 0.3333, 0.1895], ["N", 0.3333, 0.6667, 0.1895], ["N", 0.3333, 0.1667, 0.1895], ["N", 0.5, 0.5, 0.1895], ["N", 0.6667, 0.8333, 0.1895], ["N", 0.5, 0.0, 0.1895], ["N", 0.6667, 0.3333, 0.1895], ["N", 0.8333, 0.6667, 0.1895], ["N", 0.8333, 0.1667, 0.1895], ["Ga", 0.0, 0.5, 0.2335], ["Ga", 0.1667, 0.8333, 0.2335], ["Ga", 0.0, 0.0, 0.2335], ["Ga", 0.1667, 0.3333, 0.2335], ["Ga", 0.3333, 0.6667, 0.2335], ["Ga", 0.3333, 0.1667, 0.2335], ["Ga", 0.5, 0.5, 0.2335], ["Ga", 0.6667, 0.8333, 0.2335], ["Ga", 0.5, 0.0, 0.2335], ["Ga", 0.6667, 0.3333, 0.2335], ["Ga", 0.8333, 0.6667, 0.2335], ["Ga", 0.8333, 0.1667, 0.2335], ["N", 0.1667, 0.6667, 0.2479], ["N", 0.3333, 1.0, 0.2479], ["N", 0.1667, 0.1667, 0.2479], ["N", 0.3333, 0.5, 0.2479], ["N", 0.5, 0.8333, 0.2479], ["N", 0.5, 0.3333, 0.2479], ["N", 0.6667, 0.6667, 0.2479], ["N", 0.8333, 1.0, 0.2479], ["N", 0.6667, 0.1667, 0.2479], ["N", 0.8333, 0.5, 0.2479], ["N", 0.0, 0.8333, 0.2479], ["N", 1.0, 0.3333, 0.2479], ["H", 0.3333, 1.0, 0.2708], ["H", 0.1667, 0.1667, 0.2708], ["H", 0.3333, 0.5, 0.2708], ["H", 0.5, 0.8333, 0.2708], ["H", 0.6667, 0.6667, 0.2708], ["H", 0.6667, 0.1667, 0.2708], ["H", 0.8333, 0.5, 0.2708], ["H", 0.0, 0.8333, 0.2708], ["H", 1.0, 0.3333, 0.2708], ["O", 0.1868, 0.1983, 0.7242], ["O", 0.9998, 0.5016, 0.673], ["O", 0.1679, 0.8567, 0.9579], ["O", 0.3286, 0.0174, 0.7271], ["O", 0.5045, 0.8376, 0.7199], ["O", 0.0932, 0.431, 0.7944], ["O", 0.1639, 0.9011, 0.8454], ["O", 0.808, 0.114, 0.9574], ["O", 0.8738, 0.6518, 0.958], ["In", 0.6766, 0.1718, 0.9342], ["Hf", 0.9186, 0.22, 0.8796], ["O", 0.0011, 0.9984, 0.6719], ["In", 0.2681, 0.5877, 0.8161], ["O", 0.9595, 0.0674, 0.8985], ["O", 0.4937, 0.4836, 0.9628], ["Hf", 0.7692, 0.9519, 0.9265], ["O", 0.7236, 0.3835, 0.8175], ["Hf", 0.4157, 0.4624, 0.8766], ["In", 0.3254, 0.8476, 0.6982], ["O", 0.6763, 0.7278, 0.7311], ["O", 0.8247, 0.6583, 0.6715], ["O", 0.3278, 0.2973, 0.9058], ["Hf", 0.0437, 0.0005, 0.8626], ["In", 0.1563, 0.7328, 0.875], ["Hf", 0.6272, 0.7064, 0.8124], ["O", 0.141, 0.9991, 0.9056], ["O", 0.0001, 0.3315, 0.7246], ["O", 0.0055, 0.0541, 0.7814], ["O", 0.6083, 0.6087, 0.8519], ["In", 0.506, 0.649, 0.9382], ["O", 0.3335, 0.4505, 0.8352], ["Hf", 0.8252, 0.2384, 0.7472], ["O", 0.2823, 0.7594, 0.7896], ["O", 0.2401, 0.2871, 0.7821], ["In", 0.405, 0.4508, 0.7578], ["O", 0.826, 0.0467, 0.7313], ["O", 0.6405, 0.1368, 0.7251], ["O", 0.8534, 0.2072, 0.7918], ["Hf", 0.1825, 0.0735, 0.7587], ["O", 0.9953, 0.0042, 0.957], ["O", 0.781, 0.2312, 0.8481], ["O", 0.3262, 0.7284, 0.8516], ["Hf", 0.8329, 0.8875, 0.7555], ["O", 0.3674, 0.1833, 0.6721], ["O", 0.9696, 0.7047, 0.9012], ["In", 0.9871, 0.7529, 0.8158], ["O", 0.5236, 0.1888, 0.9078], ["O", 0.0124, 0.4846, 0.9595], ["O", 0.7012, 0.8967, 0.7875], ["Hf", 0.3736, 0.2922, 0.817], ["O", 0.4784, 0.333, 0.729], ["Hf", 0.7639, 0.6512, 0.8823], ["O", 0.0986, 0.3161, 0.906], ["O", 0.8173, 0.8051, 0.9131], ["In", 0.1601, 0.5051, 0.6994], ["O", 0.6916, 0.3549, 0.9566], ["In", 0.9944, 0.8259, 0.6933], ["In", 0.6721, 0.0096, 0.6944], ["Hf", 0.4964, 0.1826, 0.7067], ["O", 0.224, 0.6785, 0.7277], ["O", 0.356, 0.5164, 0.72], ["O", 0.5002, 0.0176, 0.9581], ["O", 0.4684, 0.317, 0.8557], ["In", 0.4739, 0.8304, 0.7652], ["O", 0.5786, 0.8117, 0.908], ["In", 0.1, 0.7025, 0.7573], ["O", 0.3222, 0.1679, 0.9564], ["O", 0.328, 0.6404, 0.96], ["O", 0.8547, 0.3182, 0.9099], ["O", 0.5401, 0.0096, 0.7905], ["Hf", 0.9966, 0.8356, 0.936], ["O", 0.3485, 0.1297, 0.7928], ["Hf", 0.5354, 0.6801, 0.6983], ["O", 0.5198, 0.0393, 0.8475], ["In", 0.3385, 0.9528, 0.8127], ["O", 0.5818, 0.5421, 0.9075], ["O", 0.8878, 0.8081, 0.85], ["O", 0.1658, 0.8348, 0.6714], ["O", 0.3376, 0.8724, 0.8993], ["O", 0.5389, 0.4653, 0.7925], ["Hf", 0.8978, 0.5079, 0.9248], ["O", 0.1671, 0.3395, 0.6722], ["Hf", 0.4964, 0.8762, 0.8758], ["O", 0.3429, 0.5578, 0.9035], ["Hf", 0.0537, 0.2268, 0.809], ["O", 0.9065, 0.0773, 0.841], ["O", 0.9479, 0.6646, 0.7249], ["Hf", 0.1758, 0.4902, 0.9324], ["O", 0.503, 0.5171, 0.6711], ["In", 0.3401, 0.3367, 0.6932], ["O", 0.6624, 0.3273, 0.6758], ["O", 0.3447, 0.6727, 0.6733], ["Hf", 0.1477, 0.1836, 0.9277], ["Hf", 0.6931, 0.0446, 0.8201], ["O", 0.9478, 0.5753, 0.7881], ["O", 0.1286, 0.8794, 0.7818], ["In", 0.3393, 0.0089, 0.9304], ["In", 0.8308, 0.4949, 0.6973], ["O", 0.6096, 0.8512, 0.8403], ["O", 0.6717, 0.8183, 0.9617], ["O", 0.4519, 0.6445, 0.7864], ["O", 0.657, 0.8359, 0.6702], ["In", 0.7319, 0.4897, 0.7776], ["O", 0.168, 0.3258, 0.9601], ["O", 0.7088, 0.0558, 0.8959], ["O", 0.7542, 0.4665, 0.889], ["O", 0.1725, 0.1649, 0.8371], ["O", 0.7946, 0.7166, 0.7892], ["In", 0.0072, 0.1575, 0.6995], ["In", 0.5112, 0.3478, 0.9333], ["O", 0.0092, 0.9293, 0.7337], ["O", 0.0082, 0.6002, 0.8436], ["O", 0.4961, 0.013, 0.6732], ["O", 0.847, 0.1572, 0.6718], ["In", 0.6242, 0.27, 0.8633], ["Hf", 0.9243, 0.4187, 0.8215], ["O", 0.0871, 0.5665, 0.9058], ["O", 0.0403, 0.3493, 0.8464], ["O", 0.7756, 0.391, 0.7431]]}, "structure_after_r2scan": {"lattice_angstrom": [[9.567, 5.524, 0.0], [-9.567, 5.524, 0.0], [0.0, 0.0, 44.491]], "sites_fractional": [["Ga", 0.9988, 0.5021, 0.6312], ["Ga", 0.1647, 0.8343, 0.6299], ["Ga", 0.9988, 0.002, 0.6304], ["Ga", 0.1654, 0.3368, 0.6297], ["Ga", 0.3338, 0.6695, 0.6311], ["Ga", 0.3354, 0.1686, 0.6309], ["Ga", 0.5019, 0.5045, 0.6297], ["Ga", 0.6673, 0.8373, 0.6287], ["Ga", 0.4974, 0.0035, 0.6305], ["Ga", 0.6646, 0.3341, 0.6333], ["Ga", 0.8303, 0.6665, 0.6301], ["Ga", 0.835, 0.1691, 0.6304], ["N", 0.1665, 0.6677, 0.6164], ["N", 0.3318, 0.0019, 0.616], ["N", 0.1683, 0.1698, 0.6168], ["N", 0.3332, 0.5029, 0.6161], ["N", 0.4985, 0.8372, 0.6161], ["N", 0.5018, 0.3368, 0.6166], ["N", 0.6665, 0.6701, 0.6154], ["N", 0.8339, 0.0027, 0.6153], ["N", 0.6664, 0.1693, 0.6172], ["N", 0.8305, 0.4985, 0.6168], ["N", 0.9982, 0.8345, 0.6161], ["N", 0.9995, 0.3361, 0.616], ["Ga", 0.1667, 0.6665, 0.5726], ["Ga", 0.3333, 0.0003, 0.5723], ["Ga", 0.1672, 0.167, 0.5726], ["Ga", 0.3334, 0.5006, 0.5723], ["Ga", 0.4993, 0.8338, 0.5723], ["Ga", 0.5009, 0.3338, 0.5727], ["Ga", 0.6669, 0.667, 0.5719], ["Ga", 0.8337, 0.0005, 0.572], ["Ga", 0.6667, 0.1675, 0.573], ["Ga", 0.8326, 0.4991, 0.5729], ["Ga", 0.9997, 0.8334, 0.5724], ["Ga", 0.9999, 0.3339, 0.5723], ["N", 0.0, 0.5, 0.5579], ["N", 0.1667, 0.8333, 0.5579], ["N", 0.0, 0.0, 0.5579], ["N", 0.1667, 0.3333, 0.5579], ["N", 0.3333, 0.6667, 0.5579], ["N", 0.3333, 0.1667, 0.5579], ["N", 0.5, 0.5, 0.5579], ["N", 0.6667, 0.8333, 0.5579], ["N", 0.5, 0.0, 0.5579], ["N", 0.6667, 0.3333, 0.5579], ["N", 0.8333, 0.6667, 0.5579], ["N", 0.8333, 0.1667, 0.5579], ["Ga", 0.0, 0.5, 0.5139], ["Ga", 0.1667, 0.8333, 0.5139], ["Ga", 0.0, 0.0, 0.5139], ["Ga", 0.1667, 0.3333, 0.5139], ["Ga", 0.3333, 0.6667, 0.5139], ["Ga", 0.3333, 0.1667, 0.5139], ["Ga", 0.5, 0.5, 0.5139], ["Ga", 0.6667, 0.8333, 0.5139], ["Ga", 0.5, 0.0, 0.5139], ["Ga", 0.6667, 0.3333, 0.5139], ["Ga", 0.8333, 0.6667, 0.5139], ["Ga", 0.8333, 0.1667, 0.5139], ["N", 0.1667, 0.6667, 0.4995], ["N", 0.3333, 1.0, 0.4995], ["N", 0.1667, 0.1667, 0.4995], ["N", 0.3333, 0.5, 0.4995], ["N", 0.5, 0.8333, 0.4995], ["N", 0.5, 0.3333, 0.4995], ["N", 0.6667, 0.6667, 0.4995], ["N", 0.8333, 1.0, 0.4995], ["N", 0.6667, 0.1667, 0.4995], ["N", 0.8333, 0.5, 0.4995], ["N", 0.0, 0.8333, 0.4995], ["N", 1.0, 0.3333, 0.4995], ["Ga", 0.1667, 0.6667, 0.4555], ["Ga", 0.3333, 1.0, 0.4555], ["Ga", 0.1667, 0.1667, 0.4555], ["Ga", 0.3333, 0.5, 0.4555], ["Ga", 0.5, 0.8333, 0.4555], ["Ga", 0.5, 0.3333, 0.4555], ["Ga", 0.6667, 0.6667, 0.4555], ["Ga", 0.8333, 1.0, 0.4555], ["Ga", 0.6667, 0.1667, 0.4555], ["Ga", 0.8333, 0.5, 0.4555], ["Ga", 0.0, 0.8333, 0.4555], ["Ga", 1.0, 0.3333, 0.4555], ["N", 0.0, 0.5, 0.4411], ["N", 0.1667, 0.8333, 0.4411], ["N", 0.0, 0.0, 0.4411], ["N", 0.1667, 0.3333, 0.4411], ["N", 0.3333, 0.6667, 0.4411], ["N", 0.3333, 0.1667, 0.4411], ["N", 0.5, 0.5, 0.4411], ["N", 0.6667, 0.8333, 0.4411], ["N", 0.5, 0.0, 0.4411], ["N", 0.6667, 0.3333, 0.4411], ["N", 0.8333, 0.6667, 0.4411], ["N", 0.8333, 0.1667, 0.4411], ["Ga", 0.0, 0.5, 0.3971], ["Ga", 0.1667, 0.8333, 0.3971], ["Ga", 0.0, 0.0, 0.3971], ["Ga", 0.1667, 0.3333, 0.3971], ["Ga", 0.3333, 0.6667, 0.3971], ["Ga", 0.3333, 0.1667, 0.3971], ["Ga", 0.5, 0.5, 0.3971], ["Ga", 0.6667, 0.8333, 0.3971], ["Ga", 0.5, 0.0, 0.3971], ["Ga", 0.6667, 0.3333, 0.3971], ["Ga", 0.8333, 0.6667, 0.3971], ["Ga", 0.8333, 0.1667, 0.3971], ["N", 0.1667, 0.6667, 0.3827], ["N", 0.3333, 1.0, 0.3827], ["N", 0.1667, 0.1667, 0.3827], ["N", 0.3333, 0.5, 0.3827], ["N", 0.5, 0.8333, 0.3827], ["N", 0.5, 0.3333, 0.3827], ["N", 0.6667, 0.6667, 0.3827], ["N", 0.8333, 1.0, 0.3827], ["N", 0.6667, 0.1667, 0.3827], ["N", 0.8333, 0.5, 0.3827], ["N", 0.0, 0.8333, 0.3827], ["N", 1.0, 0.3333, 0.3827], ["H", 0.3333, 1.0, 0.3598], ["H", 0.1667, 0.1667, 0.3598], ["H", 0.3333, 0.5, 0.3598], ["H", 0.5, 0.8333, 0.3598], ["H", 0.6667, 0.6667, 0.3598], ["H", 0.6667, 0.1667, 0.3598], ["H", 0.8333, 0.5, 0.3598], ["H", 0.0, 0.8333, 0.3598], ["H", 1.0, 0.3333, 0.3598], ["Ga", 0.0006, 0.4962, 0.0004], ["Ga", 0.168, 0.8336, 0.9994], ["Ga", 0.999, 0.001, 0.0001], ["Ga", 0.1685, 0.3326, 0.0013], ["Ga", 0.3326, 0.6643, 0.0009], ["Ga", 0.3315, 0.1644, 0.9989], ["Ga", 0.499, 0.496, 0.0031], ["Ga", 0.6677, 0.8307, 0.0021], ["Ga", 0.5003, 0.0, 0.9992], ["Ga", 0.6708, 0.3353, 0.9993], ["Ga", 0.8349, 0.661, 0.9991], ["Ga", 0.8327, 0.1599, 0.9985], ["N", 0.166, 0.6666, 0.0141], ["N", 0.3334, 0.9995, 0.014], ["N", 0.1669, 0.1644, 0.0144], ["N", 0.3328, 0.4986, 0.016], ["N", 0.4997, 0.8332, 0.0143], ["N", 0.5006, 0.3274, 0.0142], ["N", 0.6703, 0.6634, 0.0149], ["N", 0.8342, 0.9982, 0.0151], ["N", 0.6694, 0.1671, 0.0133], ["N", 0.8354, 0.498, 0.0147], ["N", 0.9993, 0.8328, 0.0134], ["N", 0.9979, 0.3276, 0.0142], ["Ga", 0.1665, 0.667, 0.0581], ["Ga", 0.3335, 0.0002, 0.0579], ["Ga", 0.1669, 0.1663, 0.0583], ["Ga", 0.3329, 0.4999, 0.0591], ["Ga", 0.4996, 0.8337, 0.0582], ["Ga", 0.5001, 0.3316, 0.0582], ["Ga", 0.668, 0.6665, 0.0586], ["Ga", 0.834, 0.0006, 0.0586], ["Ga", 0.6674, 0.1669, 0.0576], ["Ga", 0.8334, 0.4998, 0.0583], ["Ga", 0.9997, 0.8332, 0.0578], ["Ga", 0.9991, 0.3321, 0.058], ["N", 0.0, 0.5, 0.0728], ["N", 0.1667, 0.8333, 0.0728], ["N", 0.0, 0.0, 0.0728], ["N", 0.1667, 0.3333, 0.0728], ["N", 0.3333, 0.6667, 0.0728], ["N", 0.3333, 0.1667, 0.0728], ["N", 0.5, 0.5, 0.0728], ["N", 0.6667, 0.8333, 0.0728], ["N", 0.5, 0.0, 0.0728], ["N", 0.6667, 0.3333, 0.0728], ["N", 0.8333, 0.6667, 0.0728], ["N", 0.8333, 0.1667, 0.0728], ["Ga", 0.0, 0.5, 0.1168], ["Ga", 0.1667, 0.8333, 0.1168], ["Ga", 0.0, 0.0, 0.1168], ["Ga", 0.1667, 0.3333, 0.1168], ["Ga", 0.3333, 0.6667, 0.1168], ["Ga", 0.3333, 0.1667, 0.1168], ["Ga", 0.5, 0.5, 0.1168], ["Ga", 0.6667, 0.8333, 0.1168], ["Ga", 0.5, 0.0, 0.1168], ["Ga", 0.6667, 0.3333, 0.1168], ["Ga", 0.8333, 0.6667, 0.1168], ["Ga", 0.8333, 0.1667, 0.1168], ["N", 0.1667, 0.6667, 0.1311], ["N", 0.3333, 1.0, 0.1311], ["N", 0.1667, 0.1667, 0.1311], ["N", 0.3333, 0.5, 0.1311], ["N", 0.5, 0.8333, 0.1311], ["N", 0.5, 0.3333, 0.1311], ["N", 0.6667, 0.6667, 0.1311], ["N", 0.8333, 1.0, 0.1311], ["N", 0.6667, 0.1667, 0.1311], ["N", 0.8333, 0.5, 0.1311], ["N", 0.0, 0.8333, 0.1311], ["N", 1.0, 0.3333, 0.1311], ["Ga", 0.1667, 0.6667, 0.1751], ["Ga", 0.3333, 1.0, 0.1751], ["Ga", 0.1667, 0.1667, 0.1751], ["Ga", 0.3333, 0.5, 0.1751], ["Ga", 0.5, 0.8333, 0.1751], ["Ga", 0.5, 0.3333, 0.1751], ["Ga", 0.6667, 0.6667, 0.1751], ["Ga", 0.8333, 1.0, 0.1751], ["Ga", 0.6667, 0.1667, 0.1751], ["Ga", 0.8333, 0.5, 0.1751], ["Ga", 0.0, 0.8333, 0.1751], ["Ga", 1.0, 0.3333, 0.1751], ["N", 0.0, 0.5, 0.1895], ["N", 0.1667, 0.8333, 0.1895], ["N", 0.0, 0.0, 0.1895], ["N", 0.1667, 0.3333, 0.1895], ["N", 0.3333, 0.6667, 0.1895], ["N", 0.3333, 0.1667, 0.1895], ["N", 0.5, 0.5, 0.1895], ["N", 0.6667, 0.8333, 0.1895], ["N", 0.5, 0.0, 0.1895], ["N", 0.6667, 0.3333, 0.1895], ["N", 0.8333, 0.6667, 0.1895], ["N", 0.8333, 0.1667, 0.1895], ["Ga", 0.0, 0.5, 0.2335], ["Ga", 0.1667, 0.8333, 0.2335], ["Ga", 0.0, 0.0, 0.2335], ["Ga", 0.1667, 0.3333, 0.2335], ["Ga", 0.3333, 0.6667, 0.2335], ["Ga", 0.3333, 0.1667, 0.2335], ["Ga", 0.5, 0.5, 0.2335], ["Ga", 0.6667, 0.8333, 0.2335], ["Ga", 0.5, 0.0, 0.2335], ["Ga", 0.6667, 0.3333, 0.2335], ["Ga", 0.8333, 0.6667, 0.2335], ["Ga", 0.8333, 0.1667, 0.2335], ["N", 0.1667, 0.6667, 0.2479], ["N", 0.3333, 1.0, 0.2479], ["N", 0.1667, 0.1667, 0.2479], ["N", 0.3333, 0.5, 0.2479], ["N", 0.5, 0.8333, 0.2479], ["N", 0.5, 0.3333, 0.2479], ["N", 0.6667, 0.6667, 0.2479], ["N", 0.8333, 1.0, 0.2479], ["N", 0.6667, 0.1667, 0.2479], ["N", 0.8333, 0.5, 0.2479], ["N", 0.0, 0.8333, 0.2479], ["N", 1.0, 0.3333, 0.2479], ["H", 0.3333, 1.0, 0.2708], ["H", 0.1667, 0.1667, 0.2708], ["H", 0.3333, 0.5, 0.2708], ["H", 0.5, 0.8333, 0.2708], ["H", 0.6667, 0.6667, 0.2708], ["H", 0.6667, 0.1667, 0.2708], ["H", 0.8333, 0.5, 0.2708], ["H", 0.0, 0.8333, 0.2708], ["H", 1.0, 0.3333, 0.2708], ["O", 0.1804, 0.2013, 0.7241], ["O", 0.9965, 0.5027, 0.6726], ["O", 0.1659, 0.8573, 0.9579], ["O", 0.3238, 0.0219, 0.7268], ["O", 0.4999, 0.8401, 0.7199], ["O", 0.088, 0.4351, 0.794], ["O", 0.1593, 0.9054, 0.8456], ["O", 0.806, 0.116, 0.9573], ["O", 0.8718, 0.6543, 0.9578], ["In", 0.6737, 0.1745, 0.9344], ["Hf", 0.9157, 0.2235, 0.8794], ["O", 0.9961, 0.0005, 0.6716], ["In", 0.262, 0.5911, 0.8163], ["O", 0.9562, 0.0701, 0.8983], ["O", 0.4921, 0.4871, 0.9626], ["Hf", 0.7668, 0.9542, 0.9263], ["O", 0.7178, 0.3864, 0.8172], ["Hf", 0.4123, 0.466, 0.8765], ["In", 0.321, 0.851, 0.6982], ["O", 0.6711, 0.7294, 0.7313], ["O", 0.8243, 0.6607, 0.6712], ["O", 0.3249, 0.3013, 0.906], ["Hf", 0.0406, 0.0039, 0.8624], ["In", 0.1527, 0.7356, 0.875], ["Hf", 0.6212, 0.7101, 0.8124], ["O", 0.1385, 0.0023, 0.9056], ["O", 0.9934, 0.3346, 0.7243], ["O", 0.9997, 0.0581, 0.7814], ["O", 0.6048, 0.6128, 0.8519], ["In", 0.5028, 0.6513, 0.938], ["O", 0.3302, 0.455, 0.835], ["Hf", 0.8188, 0.2415, 0.7469], ["O", 0.2766, 0.7648, 0.79], ["O", 0.2349, 0.2906, 0.7822], ["In", 0.3981, 0.4557, 0.7581], ["O", 0.8195, 0.0491, 0.7311], ["O", 0.6343, 0.139, 0.7248], ["O", 0.8481, 0.2128, 0.7915], ["Hf", 0.1766, 0.0768, 0.7586], ["O", 0.9932, 0.0059, 0.957], ["O", 0.7773, 0.2362, 0.8482], ["O", 0.3229, 0.7325, 0.8516], ["Hf", 0.8271, 0.8908, 0.7557], ["O", 0.3637, 0.1869, 0.672], ["O", 0.9675, 0.7078, 0.9011], ["In", 0.9818, 0.7567, 0.8156], ["O", 0.521, 0.1921, 0.908], ["O", 0.0088, 0.485, 0.9594], ["O", 0.6954, 0.901, 0.7873], ["Hf", 0.3699, 0.2961, 0.8168], ["O", 0.4737, 0.3381, 0.7291], ["Hf", 0.7601, 0.6554, 0.8824], ["O", 0.0952, 0.3184, 0.9057], ["O", 0.8167, 0.8089, 0.9132], ["In", 0.1559, 0.5085, 0.6995], ["O", 0.6898, 0.3574, 0.9567], ["In", 0.9915, 0.8299, 0.6934], ["In", 0.6666, 0.0116, 0.6943], ["Hf", 0.4929, 0.1882, 0.7068], ["O", 0.2208, 0.6823, 0.728], ["O", 0.3501, 0.5195, 0.7198], ["O", 0.4979, 0.0209, 0.9582], ["O", 0.4627, 0.3193, 0.8556], ["In", 0.4665, 0.8342, 0.7651], ["O", 0.5782, 0.8124, 0.9071], ["In", 0.0959, 0.7061, 0.7575], ["O", 0.3192, 0.1698, 0.9565], ["O", 0.3251, 0.6409, 0.96], ["O", 0.851, 0.3205, 0.9099], ["O", 0.5356, 0.0148, 0.7902], ["Hf", 0.9954, 0.8383, 0.9359], ["O", 0.3428, 0.1324, 0.7927], ["Hf", 0.531, 0.6828, 0.6985], ["O", 0.5165, 0.0433, 0.8475], ["In", 0.3351, 0.9577, 0.8134], ["O", 0.5789, 0.5446, 0.9072], ["O", 0.8829, 0.8121, 0.8499], ["O", 0.1627, 0.8387, 0.6711], ["O", 0.3346, 0.8748, 0.8994], ["O", 0.5332, 0.4698, 0.7923], ["Hf", 0.8946, 0.5102, 0.9247], ["O", 0.1628, 0.3417, 0.672], ["Hf", 0.4939, 0.8797, 0.876], ["O", 0.3391, 0.5608, 0.9033], ["Hf", 0.0496, 0.2312, 0.8088], ["O", 0.9019, 0.0813, 0.8407], ["O", 0.9471, 0.6684, 0.7246], ["Hf", 0.172, 0.492, 0.9324], ["O", 0.4985, 0.5199, 0.6712], ["In", 0.3348, 0.3394, 0.6933], ["O", 0.6588, 0.3301, 0.6756], ["O", 0.3393, 0.6756, 0.6731], ["Hf", 0.1441, 0.1861, 0.9276], ["Hf", 0.6885, 0.0495, 0.82], ["O", 0.941, 0.5779, 0.7877], ["O", 0.1206, 0.8833, 0.7814], ["In", 0.3366, 0.0119, 0.9304], ["In", 0.8292, 0.498, 0.6972], ["O", 0.6051, 0.856, 0.8401], ["O", 0.6688, 0.8205, 0.9614], ["O", 0.446, 0.649, 0.7862], ["O", 0.6521, 0.837, 0.6702], ["In", 0.7252, 0.4928, 0.7773], ["O", 0.1651, 0.3274, 0.96], ["O", 0.7053, 0.0585, 0.896], ["O", 0.7526, 0.4711, 0.8884], ["O", 0.1683, 0.1696, 0.837], ["O", 0.7883, 0.7203, 0.7893], ["In", 0.0013, 0.1597, 0.6993], ["In", 0.5082, 0.3502, 0.9335], ["O", 0.0027, 0.9336, 0.7335], ["O", 0.0063, 0.6057, 0.8429], ["O", 0.4921, 0.0152, 0.6729], ["O", 0.8414, 0.1584, 0.6715], ["In", 0.6198, 0.2738, 0.8636], ["Hf", 0.919, 0.4226, 0.8211], ["O", 0.0832, 0.5679, 0.9056], ["O", 0.0358, 0.3537, 0.8461], ["O", 0.7693, 0.3937, 0.7427]]}, "definitions": "The barrier for holes is the channel's valence edge less the insulator's, and that for electrons is the insulator's conduction edge less the channel's. By our own rule, the glass's valence edge passes over one filled level for every 20 anions, which in oxides usually puts it 0.2 to 0.7 eV under the highest, and with nitrogen can put it further. Its conduction edge passes over up to as many empty levels that are spread over fewer than ten atoms.", "run_times": ["r²SCAN and HSE06 on the channel's crystal (4 atoms): 11 s on 16 vCPUs (Intel Xeon).", "melt, quench and vibrations of the glass with PET-MAD, 6 runs (110 atoms): 1,872 to 2,342 s each on 4 vCPUs (AMD EPYC).", "r²SCAN relaxation of the glass in the DFT code, 6 runs (110 atoms): 226 to 699 s each on 16 vCPUs (Intel Xeon).", "levels of the glass in the DFT code, once with HSE06 and twice with dielectric-dependent PBE0, 6 runs (110 atoms): 588 to 1,916 s each on 16 vCPUs (AMD EPYC, Intel Xeon).", "melt and quench of the insulator on the channel with PET-MAD, 10 runs (287 atoms): 1,020 to 1,874 s each on 16 vCPUs (AMD EPYC, Intel Xeon).", "r²SCAN relaxation of the stack in the DFT code, 10 runs (377 atoms): 454 to 1,909 s each on 16 vCPUs (Intel Xeon)."]}